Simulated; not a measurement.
{"formula": "ScHfGe2", "space_group": "Amm2", "property": "relaxed structure and formation energy", "method": {"name": "r²SCAN", "program": "dft", "known_error": "On alloys and other crystals with few anions or none in our tests, it missed measured formation enthalpies by 0.05 eV per atom and volumes by 1.5% on average. Its competing phases and elements may have used any of our builds. Put on one zero, their energies agreed within 0.13 meV per atom in nine of ten, but about one magnetic run in fifty ended in another state."}, "notes": ["A learned potential took the relaxation's first steps, and DFT finished it. No distortion of lower symmetry was looked for, except any that an order of spins or orbitals brings, so the crystal may be unstable against one.", "The values with spin–orbit coupling rest on a further run, with no atom moved. All the others leave it out.", "The hull is built from a list of measured and predicted phases of these elements, in the same method. Most of those were relaxed by a learned potential and then loosely by DFT, which in a few left the potential's cell as it was.", "In our tests the cohesive energies of 22 transition metals missed by 0.4 eV per atom on average, and a compound carries its elements' errors in proportion.", "The states at the Fermi level are averaged over about 0.1 eV.", "A label such as Ge1 counts that element's sites, in the structure's order.", "The formation energy is relative to hcp Sc (ferromagnetic in r²SCAN, unlike the real metal; the moments lower that metal by about 40 meV per Sc atom), hcp Hf and diamond Ge.", "Our list of phases has no other structure of this formula, so none was compared."], "values": {"formation_energy_eV_per_atom": -0.787, "energy_above_hull_meV_per_atom": 6, "cohesive_energy_eV_per_atom": 5.32, "band_gap_eV": 0.0, "states_at_fermi_level_per_eV_per_atom": 0.34, "unenhanced_sommerfeld_coefficient_mJ_per_K2_per_mol_of_atoms": 0.79, "density_g_per_cm3": 8.26, "volume_Å3_per_atom": 18.53, "magnetic_order": "none", "formation_energy_with_spin_orbit_eV_per_atom": -0.786, "band_gap_with_spin_orbit_eV": 0.0, "states_at_fermi_level_with_spin_orbit_per_eV_per_atom": 0.34, "dimensions_of_bonding": 3, "is_polar": true, "nearest_neighbours_Å": {"Ge–Ge": 2.67, "Sc–Ge": 2.7, "Hf–Ge": 2.73}, "neighbours": {"Sc": "7 Ge (1 at 2.70, 4 at 2.75 and 2 at 3.02 Å) and 6 Hf (2 at 3.34 and 4 at 3.55 Å)", "Hf": "7 Ge (1 at 2.73, 4 at 2.75 and 2 at 2.99 Å) and 6 Sc (2 at 3.34 and 4 at 3.55 Å)", "Ge1": "2 Ge at 2.67 Å, 3 Sc (1 at 2.70 and 2 at 3.02 Å) and 4 Hf at 2.75 Å", "Ge2": "2 Ge at 2.67 Å, 3 Hf (1 at 2.73 and 2 at 2.99 Å) and 4 Sc at 2.75 Å"}, "shortest_distances_of_other_pairs_Å": {"Sc–Sc": 3.83, "Hf–Hf": 3.83}, "lowest_mixture_of_other_formulas": [{"formula": "ScGe", "space_group": "Cmcm", "share_of_atoms": 0.5, "formation_energy_eV_per_atom": -0.895, "structure_is_from": "the Materials Project"}, {"formula": "Hf5Ge4", "space_group": "Pnma", "share_of_atoms": 0.375, "formation_energy_eV_per_atom": -0.763, "structure_is_from": "the Materials Project"}, {"formula": "HfGe2", "space_group": "Cmcm", "share_of_atoms": 0.125, "formation_energy_eV_per_atom": -0.479, "structure_is_from": "the Materials Project"}], "energy_above_that_mixture_meV_per_atom": 6}, "structure": {"cell": {"a": 3.825, "b": 3.858, "c": 10.044}, "sites": [["Sc", "2a", 0, 0, 0], ["Hf", "2b", 0.5, 0, 0.2731], ["Ge", "2a", 0, 0, 0.7308], ["Ge", "2b", 0.5, 0, 0.5452]], "relaxed_in": "r²SCAN", "before_relaxation": {"source": "a calculated one from the Alexandria database", "space_group": "Amm2", "cell": {"a": 3.839, "b": 3.88, "c": 10.091}, "sites": [["Sc", "2a", 0, 0, 0], ["Hf", "2b", 0.5, 0, 0.2738], ["Ge", "2a", 0, 0, 0.7309], ["Ge", "2b", 0.5, 0, 0.5454]]}}, "notes_on_the_results": {"notes": ["The relaxed crystal is itself among the listed phases, one from Alexandria.", "No lower state came from starting with parallel or opposed spins."]}, "run_times": {"relaxation_and_ground_state": ["The learned potential PET-MAD, first guess at the structure, which DFT may not use (4 atoms): 9 s on 4 vCPUs (Intel Xeon).", "r²SCAN single point, 10 runs: from 8 s (4 atoms, 120 k-points, spin-polarised) to 41 s (8 atoms, 240 k-points, spin-polarised, light settings) on 4 vCPUs (AMD EPYC), summing to 2.9 min.", "r²SCAN single point (8 atoms, 270 k-points, spin-polarised, light settings): 15 s on 16 vCPUs (AMD EPYC).", "r²SCAN relaxation (4 atoms, 480 k-points, 6 steps): 16 s on 4 vCPUs (AMD EPYC).", "r²SCAN relaxation (4 atoms, 2,880 k-points, 7 steps): 31 s on 16 vCPUs (AMD EPYC).", "r²SCAN single point with band energies (4 atoms, 560 k-points, bands at 491 k-points): 23 s on 4 vCPUs (AMD EPYC).", "r²SCAN single point with density of states (4 atoms, 2,048 k-points): 41 s on 4 vCPUs (AMD EPYC).", "r²SCAN+SOC single point with density of states (4 atoms, 2,048 k-points): 32 s on 16 vCPUs (AMD EPYC).", "Together these used 38 vCPU-minutes."]}}